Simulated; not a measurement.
{"step": "SiH3N(CH3)2* → N(CH3)2* + SiH3*", "covered_by": "acac*, 3 in the cell, or 1.9 a nm²", "abbreviations": {"acac": "acetylacetonate, C5H7O2"}, "face": "NiSi(111)", "about": "Part of a network of reactions for the thermal atomic layer deposition of NiSi on itself. The slab was cut from the crystal at rev-vdW-DF2's lattice (a = 5.156, b = 3.364, c = 5.600 Å), and is 8.2 Å thick, with its lowest 57% of atoms held and Ni and Si outermost. In rev-vdW-DF2 it had the lowest surface energy, by only 1 to 3%, of 39 endings of 9 low-index faces that aren't polar, each in its smallest cell, at chemical potentials midway between those of the film's equilibria with its two neighbouring solids. In rev-vdW-DF2's tests of this slab with Cl, CO and an adatom, a finer k-mesh than the energies' moved an energy of adsorption by up to 0.01 eV (0.8%), a wider cell (where the site was the same) by 0.009 eV (0.7%), and more held layers by 0.03 eV (2.3%), where the percentages are of those energies' mean size.", "method": "Plane-wave PAW DFT in our DFT code. rev-vdW-DF2 made the structures and vibrations, from starts that learned potentials proposed, and r²SCAN+rVV10, optB88-vdW and RPBE are single points on those structures. optB88-vdW is close kin to rev-vdW-DF2, so their agreement shows little. RPBE has no dispersion, so it binds large fragments too weakly, to the slab and to each other. A star marks what is adsorbed. Energies are electronic, with no zero-point energy unless they say so. PET-MAD ran with D3 dispersion. The slab is Ni56Si64, with its lowest 68 atoms held, in a cell of 1.54 nm² by 25 Å, with a dipole correction. Its k-mesh is 2×2 shifted for structures and 3×3 shifted for energies, which are extrapolated from a Gaussian smearing of 0.2 eV. Each energy had a search for lower electronic states. rev-vdW-DF2's also tested for a magnet, and the other methods have spin only where it found one. In a bond or a structure the slab's atoms are marked (s) and the layer's (l), and z is from the slab's highest atom under the layer alone. Atoms count as bonded within 1.22 times the sum of their covalent radii plus 0.1 Å, and hollows of different stacking aren't told apart. Wavenumbers are with the slab held still, so by the reduced mass the stretch of a bond to one of its atoms is too low, by up to about half where that atom is much the lighter. The layer is held still too, so the stretch of a heavy atom's bond to one of its light atoms can be several times too low. The layer's copies are spectators, and whatever the equation names is added to them. Every structure has that same count, which stay whole on the slab but are arranged anew, and its energy is taken against the layer alone, as its own search arranged it, which needn't be the lowest way. What is added can squeeze the spectators into the rest of a small cell, which can cost more than on a wide face at this coverage. Only a metal atom that is added, bare or in a complex, may bond to spectators, and not if one of its ligands is their like. Any other bond to one counts as another species, and so as another step. Whether such a layer would form, or last at a process's temperature, isn't tested here. Each reactant and product is at its lowest found, in a cell of its own with the whole layer. But SiH3N(CH3)2* was sought by landing the free molecule, so a lower form may lie behind a barrier. A path may pass through such a form, and the values still count from the given one.", "the_layer_alone_in_rev-vdW-DF2": {"copies_by_their_bonds": {"C to 1 Ni; C to 1 Si; O to 1 Si (×2)": 2, "C to 1 Si (×2); O to 1 Ni; O to 1 Si": 1}}, "search": "The learned potential PET-MAD began 18 scans and 40 guesses with the bonds half made, tried tops in 128 further arrangements of the spectators, and refined the lowest. DFT tried 3 of its lowest paths, and a lower one may exist. Moves between sites, of the spectators too, are taken to be faster than the step.", "known_errors": ["Against 15 barriers of small molecules on Ru, Rh, Ir and NiAl, derived from measurements (three are those of functionals that match molecular beams, one of them RPBE), the mean absolute error was 0.41 eV (46% of the mean size) in rev-vdW-DF2, 0.50 (55%) in r²SCAN+rVV10, 0.35 (39%) in optB88-vdW and 0.16 (18%) in RPBE. On average rev-vdW-DF2 put the 7 from the gas 0.56 eV (77%) too low, the 5 splittings on the surface 0.29 eV (31%) too low and the 3 recombinations 0.28 eV (22%) too high. In rev-vdW-DF2, 29 differences between them of over 0.2 eV (0.87 on average) were 58% off, and 86% had the right sign. So rev-vdW-DF2 missed our pass mark (0.2 eV and 25%, with differences under 50% off and 85% right in sign). RPBE met it. Trends between faces are barely tested. No measured case had a halogen, a precursor or a large ligand, or was on Mo or a silicide.", "That check is of clean faces. Among spectators only two values were checked, water's binding among O on Ru and CO's barrier to burning among O on Rh (with 0.44 of a layer, against the measured 0.5), and the mean absolute error was 0.18 eV (20% of the mean size) in rev-vdW-DF2, 0.33 (37%) in r²SCAN+rVV10, 0.18 (21%) in optB88-vdW and 0.27 (30%) in RPBE. These are too few for a pass.", "A lower arrangement may exist. A fragment that is no step's reactant has seldom had such a start.", "Of 161 random states and tops on covered faces, a search twice as long from another seed found one lower by over 0.1 eV for 29 (18%), by 1.12 eV at most, and only a higher one for 25. It found one for 1 of the 2 that had none.", "In 14 random cases with no spin in the narrower cells, VASP's r²SCAN+rVV10 gave the saddles' heights over their two ends within 0.008 eV of this program's on average (1.0% of their mean size), and 0.04 eV at worst."], "outcome": "On the lowest proposed path DFT found no saddle, and its products relaxed straight back to the reactants. The path may rise further, so the barrier is a lower bound for it. The top is no stationary point: DFT relaxed it with its reacting coordinates held where PET-MAD's path was highest, and with springs on any other bond within the adsorbate that was about to part.", "top_above_the_reactants_eV": {"covered": {"rev-vdW-DF2": 0.56, "r²SCAN+rVV10": 0.59, "optB88-vdW": 0.48, "RPBE": 0.68, "range": "0.20 eV, 35% of their mean size (0.11 eV without RPBE)"}, "clean": {"r²SCAN+rVV10": -0.22, "optB88-vdW": -0.04, "RPBE": -0.11}}, "top_above_the_free_molecule_eV": {"covered": {"rev-vdW-DF2": 0.07, "r²SCAN+rVV10": 0.05, "optB88-vdW": -0.15, "RPBE": 1.14, "range": "1.29 eV, 366% of their mean size (0.22 eV without RPBE)", "signs": "differ"}, "clean": {"rev-vdW-DF2": -1.34, "r²SCAN+rVV10": -1.62, "optB88-vdW": -1.28, "RPBE": -0.19}}, "entrance": "PET-MAD pressed the molecule through the layer onto the slab and lifted it off in several ways, and DFT relaxed only the highest point of the lowest one or two, with the height of its centre held and springs that keep its bonds from stretching far, which can raise it. A point whose layer then moved by over 0.8 Å is passed over, so the easiest way in may be lower. It lay 5.7 Å from the slab, and at -0.11 eV against the free molecule in rev-vdW-DF2. So no clear barrier over the gas was seen, but the potential may hide one further in. The layer moved by up to 0.3 Å in that relaxation, so a point further in may lie higher.", "rates": {"about": "By transition-state theory, at kT/h over the highest in free energy of the top and the two sides, with no tunnelling, diffusion or count of equivalent paths. Where two fragments meet, a constant is per site, and is to be multiplied by both coverages. The adsorbate's atoms vibrate harmonically on a rigid slab, with imaginary modes and those under 50 cm⁻¹ raised to that, which understates the entropy of what is loosely bound. They leave out the layer's own vibrations and the entropy of its arrangements. The products apart have no energy here, so no rise to them is counted.", "°C": [200, 300, 400], "forward": {"rev-vdW-DF2_zero_point_change_to_the_top_eV": -0.03, "rev-vdW-DF2_prefactor_over_the_top_at_300_°C_per_s": "5.2e+10", "log10_rate_constant_per_s": {"rev-vdW-DF2": [5.2, 6.1, 6.8], "r²SCAN+rVV10": [4.8, 5.8, 6.5], "optB88-vdW": [6.0, 6.8, 7.4], "RPBE": [3.8, 5.0, 5.8], "range": [2.2, 1.8, 1.6], "range_without_RPBE": [1.2, 1.0, 0.9]}}, "from_the_gas": {"about": "Of an ideal gas that is trapped at every collision, and then either leaves or takes this step, on 15 sites a nm². It assumes a free way to where the path begins, which may be a ready hole in the layer, so the real chance may be orders of magnitude lower.", "collisions_per_site_and_s_at_10_Pa": [9300.0, 8500.0, 7800.0], "log10_chance_per_collision_if_the_way_in_is_free": {"rev-vdW-DF2": [-7.1, -6.8, -6.6], "r²SCAN+rVV10": [-6.8, -6.6, -6.5], "optB88-vdW": [-4.7, -4.9, -5.0], "RPBE": [-18.4, -16.2, -14.6], "range": [13.7, 11.3, 9.6], "range_without_RPBE": [2.4, 1.9, 1.6]}}}, "in_rev-vdW-DF2": {"apart": {"SiH3N(CH3)2*": "it lies clear of the slab", "SiH3*": "Si to 1 Si"}, "along_the_path": {"before": {"eV_against_the_top_on_the_structures_mesh": -0.1, "parting_N5–Si10_Å": 2.1, "bonded": "N to 1 Si; Si to 1 Ni and 1 Si; H to 1 Ni"}, "top": {"eV_against_the_top_on_the_structures_mesh": 0.0, "parting_N5–Si10_Å": 2.67, "bonded": "N to 1 Si; Si to 1 Ni and 1 Si; H to 1 Ni"}}, "at_the_top": {"bonds_to_the_slab_Å": {"N5–Si(s)": [1.81], "Si10–Si(s)": [2.37], "Si10–Ni(s)": [2.39], "H13–Ni(s)": [1.61]}, "own_bonds_Å": {"C1–N5": 1.47, "N5–C6": 1.47, "Si10–H11": 1.51, "Si10–H12": 1.5, "Si10–H13": 1.67}, "bader_charge_e": -0.8, "bader_charges_e": {"C1": 0.32, "N5": -1.36, "C6": 0.31, "Si10": 1.72}, "work_function_eV": {"the_layer_alone": 3.85, "with_it": 3.4}, "wavenumbers_cm-1": "33i 106 118 143 170 204 220 279 291 298 344 433 510 537 616 817 892 910 1029 1070 1111 1123 1210 1279 1377 1401 1408 1422 1424 1443 1531 2025 2091 2862 2878 2927 2934 2971 2987", "to_the_nearest_spectators_Å": ["H13–H(l) 2.11", "H12–H(l) 2.34", "H7–H(l) 2.63"], "structure_Å": "C1 0.00 0.00 2.57; H2 -0.34 0.38 3.55; H3 0.77 -0.78 2.74; H4 0.48 0.83 2.03; N5 -1.15 -0.52 1.82; C6 -1.86 -1.50 2.64; H7 -1.17 -2.30 2.99; H8 -2.28 -1.01 3.54; H9 -2.68 -1.97 2.08; Si10 -2.73 1.63 1.60; H11 -3.53 1.36 2.85; H12 -1.38 2.10 2.05; H13 -3.42 3.14 1.41; Si(s) -0.90 -0.90 0.06; Si(s) -3.87 0.62 -0.21; Ni(s) -3.35 3.08 -0.20; H(l) -4.71 3.89 2.91; H(l) -0.02 3.45 3.39; H(l) 0.93 -3.40 1.85"}}, "notes": ["SiH3N(CH3)2* is bound differently on the clean face (N to 1 Si), so the two faces' values are of unlike states.", "Some of the clean face's values are from a cell of another width.", "Where a top lies below the reactants or the products, the barrier is only the rise to the higher of those.", "In RPBE the reactant lies above the free molecule at this structure, so barriers and rates from that state mean little there."], "doubts": ["Some of these results are doubtful; see the notes after them."], "notes_on_the_results": {"doubts": ["In rev-vdW-DF2 1 of 5 starts of SiH3N(CH3)2* didn't stay as they were. The lowest of those became SiH2N(CH3)2* + H*, 0.15 eV above the given state, which may be short-lived.", "In rev-vdW-DF2 1 of 5 starts of SiH3N(CH3)2* on the clean face didn't stay as they were. The lowest of those became SiH2N(CH3)2* + H*, 0.48 eV below the given state, which may be short-lived.", "On PET-MAD 13 of 112 starts of SiH3N(CH3)2* on the clean face broke up, so it may split as it lands. Its state is only the lowest that stayed whole."]}, "run_times": ["a search for a fragment's layers with the learned potential PET-MAD (190 atoms): 1,984 s on 16 vCPUs (AMD EPYC).", "anneals by molecular dynamics, and relaxations with a learned potential, and not DFT (162 atoms): 159 s on one shared H100.", "relaxations with a learned potential, and not DFT (162 atoms): 2 s on one shared H100.", "rev-vdW-DF2 relaxation of a slab in our DFT code, 4 runs (162 atoms): 160 to 664 s each on 16 vCPUs (AMD EPYC).", "rev-vdW-DF2 single point on a slab in our DFT code, with a search for lower electronic states, 4 runs (162 to 175 atoms): 59 to 921 s each on 16 vCPUs (AMD EPYC).", "a search for a fragment's poses with the learned potential PET-MAD (133 atoms): 1,913 s on 16 vCPUs (Intel Xeon).", "a search for a step's saddles with the learned potential PET-MAD, 2 runs (133 to 175 atoms): 3,418 to 8,733 s each on 16 vCPUs (Intel Xeon).", "a search for a fragment's poses among spectators with the learned potential PET-MAD (175 atoms): 1,692 s on 16 vCPUs (Intel Xeon).", "rev-vdW-DF2 search for a saddle and its ends in our DFT code, with the learned potential PET-MAD choosing the steps (175 atoms): 2,820 s on 16 vCPUs (Intel Xeon).", "r²SCAN+rVV10 single point on a slab in our DFT code, with a search for lower electronic states, 2 runs (162 to 175 atoms): 350 to 687 s each on 16 vCPUs (AMD EPYC, Intel Xeon).", "optB88-vdW single point on a slab in our DFT code, with a search for lower electronic states, 2 runs (162 to 175 atoms): 63 to 77 s each on 16 vCPUs (AMD EPYC).", "RPBE single point on a slab in our DFT code, with a search for lower electronic states, 2 runs (162 to 175 atoms): 61 to 120 s each on 16 vCPUs (AMD EPYC, Intel Xeon).", "rev-vdW-DF2 force constants of an adsorbate by finite differences in our DFT code, 3 runs (175 atoms): 552 to 993 s each on 16 vCPUs (AMD EPYC, Intel Xeon)."]}